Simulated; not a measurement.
{"formula": "Hg2MoF5", "space_group": "C2/m", "property": "orbital make-up of the electronic states", "method": {"name": "r²SCAN+U (U = 2.7 eV on Mo), with Löwdin's projections of the states", "program": "our DFT code", "known_error": "In our tests on eleven compounds of Cr to Ni, VASP's U, which acts on other orbitals than our DFT code's, gave the d states 1 to 9 points more of the valence edge, in one made the lowest empty state another band's, and moved the d states' centre up by up to 0.4 eV and the anion's p down by up to 0.6 in the five where those were compared, while another choice of orbitals often changes a share by 10 to 60% of itself."}, "notes": ["Our DFT code projects the states on free atoms' orbitals, made orthogonal by Löwdin's method, and our own script averages over energy, so counts and shares are approximate.", "A shell's centre is the mean energy of the middle 80% of its filled states, over all its element's atoms, and its marks are the means around their 10% and 90% points. Its count includes its share of the bonds, so a formally empty shell has one too.", "What a shell has below the lowest energy that is counted, as in the 2s bands of N, O and F, is left out, so its count can be short.", "Energies are from the Fermi level, and states are counted down to −12 eV, or −17 for Hg 5d. A shell may have gaps between its marks, so its centre is a mean and needn't be a level. Weight in a distant band can pull a mark far out, and the centre too.", "The U lowers the filled states of the shell that it acts on and raises the empty ones, so these figures depend on its size.", "Densities of states are of both spins, and are converged to about 5%, except beside narrow peaks and in dips. Those at the Fermi level are averaged over about 0.1 eV, so beside a steep edge they take in its tail.", "These states are calculated without spin–orbit coupling, which would split Hg 5d.", "The remaining notes are on the crystal's structure and ground state.", "r²SCAN+U can choose the wrong magnetic order, or give one to a crystal that really has none."], "caution": "Some of these results are doubtful; see the notes after them.", "values": {"filled_shells": {"Hg 5d": {"electrons_per_atom": 10.0, "centre_eV": -6.72, "lower_mark_eV": -7.8, "upper_mark_eV": -5.5}, "Mo 4d": {"electrons_per_atom": 3.5, "centre_eV": -5.3, "lower_mark_eV": -7.8, "upper_mark_eV": -1.8}, "F 2p": {"electrons_per_atom": 5.6, "centre_eV": -5.82, "lower_mark_eV": -7.6, "upper_mark_eV": -4.5}}, "states_at_the_fermi_level_per_eV_per_atom": 0.18, "mean_states_per_eV_per_atom_in_ranges_from_the_fermi_level": {"−1.5 to 0 eV": 0.068, "−0.3 to 0 eV": 0.098, "0 to 0.3 eV": 0.35, "0 to 1.5 eV": 0.17}, "shares_at_the_fermi_level_percent": {"Mo 4d": 26, "F 2p": 8, "Hg 5d": 1, "the rest": 65}, "states_at_the_fermi_level_per_eV_per_atom_of_its_element": {"Hg 5d": 0.008, "Mo 4d": 0.38, "F 2p": 0.022}}, "structure": {"cell": {"a": 9.714, "b": 7.92, "c": 4.184, "beta": 113.41}, "sites": [["Hg", "4i", 0.098, 0, 0.8396], ["Mo", "2b", 0, 0.5, 0], ["F", "2d", 0, 0.5, 0.5], ["F", "8j", 0.1571, 0.3315, 0.1379]], "relaxed_in": "r²SCAN+U (U = 2.7 eV on Mo)", "starting_structure": "a calculated one from the Alexandria database"}, "ground_state": {"method": "r²SCAN+U", "program": "our DFT code", "energy_above_hull_meV_per_atom": 101, "magnetic_order": "antiferromagnetic"}, "notes_on_the_results": {"notes": ["Within 1.5 eV of the Fermi level the density of states, per eV and atom and averaged over about 0.1 eV, is highest (0.33) at +0.20 eV. It stays above half of that from −0.03 to +0.78 eV. Within 1.5 eV of the Fermi level it is lowest (0.000) at +1.35 eV.", "The rest of the states lies in shells that aren't named, such as most elements' outer s, or in no orbital, as between the atoms. At the Fermi level it is so large that the named shells are a poor description. Most metals' empty p shells aren't projected on, so their neighbours' counts and shares take in part of that weight.", "The remaining notes are on the crystal's structure and ground state.", "The electrons with a U may settle in several states, and this is the lowest that a search found in this cell.", "The crystal comes out as a metal with its U, which suits insulators: a U favours moments, and an order of charges or orbitals that would open a gap can be missed."]}, "run_times": {"this_property": ["Our DFT code, r²SCAN+U single point with density of states (16 atoms, 180 k-points, 1,089-point k-mesh for the density of states, spin-polarised): 4.0 min on 16 vCPUs (Intel Xeon)."]}}